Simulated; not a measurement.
{"property": "XPS core-level shifts at a defect", "host": "crystalline InGaZnO₄, with Ga and Zn ordered in rows", "formula": "InGaZnO4", "space_group": "P2/m", "defect": "Ga on a site of In", "symbol": "Ga_In(0)", "charge": 0, "series": ["Core-level shifts of the host's atoms around native defects in crystalline InGaZnO₄, with Ga and Zn ordered in rows"], "method": "Every value is calculated by DFT, and not measured, in the plane-wave PAW program VASP 6.6.1. The cell has 168 sites, on a lattice from r²SCAN in our DFT code, with one mean-value k-point, a cutoff of 410 eV, a finer grid for the density than usual and the PAW files Ga_d_GW, In_d, O and Zn. The start is the lowest state of this charge in an earlier search of many sites, shapes and spins, in r²SCAN and HSE06. Its relaxation is in the meta-GGA r²SCAN, as a closed shell. That state's bonds, charges and core levels are used to choose at most three atoms, within 5.5 Å of the defect. On that structure, r²SCAN, the screened hybrid HSE06 and the GGA PBEsol give each one's binding energy as the difference of two total energies (ΔSCF), without and with a whole core hole. Its electron leaves the cell, the valence electrons relax, and the atoms and the other core electrons are held. The hole has no spin, and there is no spin–orbit coupling. Such an energy holds a constant of the PAW file, so only its shift is given, from a reference in the same supercell. Our own code aligns each cell with the perfect one by its far atoms' core levels, and takes out the potential of a charged defect's images, as Kumagai and Oba's point charges (Phys. Rev. B 89, 195205) in the crystal's calculated static permittivity. Bader charges are from critic2, with the smooth valence density summed in the whole density's basins, so they can differ from all-electron ones. The warm-ups start from neutral atoms' density, which in a charged cell draws a harmless warning from VASP's mixer (BRMIX).", "definitions": "A positive shift is to a higher binding energy. It's that between two peaks of one sample, with one Fermi level, in the limit of few defects. A defect that moves the Fermi level also moves all the peaks together, which isn't counted. A charged defect's own potential is counted, with no screening by free carriers or by a nearby defect of the other sign. The initial-state part is from the Kohn–Sham core level in the ground state, and the screening part is the rest, which is negative where the electrons screen the hole better than at the reference. The final state is the one that an SCF with a closed shell reached, and there are no satellites, widths or intensities. Few atoms lie beside a dilute defect, so a shift doesn't show that its peak could be seen. A small v is a vacancy.", "lab_check": "This method missed its lab check, whose mark was a mean miss of 25%. On 36 shifts of a host's atom with one or two known bonds changed, r²SCAN's mean miss was 0.63 eV, or 56% of the measured shifts' mean size (59% in HSE06 and 52% in PBEsol). Of the 34 that were measured at 0.3 eV or more, it gave 33 the right sign and 1 almost no shift, but it gave the smaller shift of Si–H in silicon the wrong sign. All are lines of O, C, Si, Ge or As, so no metal's line was checked, and none was measured at a lone defect in a bulk crystal. They are of the same bond at a surface, at an interface or in a film, where its strain, screening and charge differ. Our shift was too large in 13 of the 14 where our defect was charged (mostly O–H), and too small in 15 of the 22 where it was neutral. On 6 shifts between two forms of a guest, mostly in heavily doped or implanted samples, r²SCAN's mean miss was 2.55 eV (89%), with every sign right. Most of that miss is from two shifts in SiO₂ between forms of opposite charge, which it made about 2.5 times too large.", "known_error": "In our tests in r²SCAN, a cell about twice as large moved 35 shifts at 16 charged defects by a mean 0.02 eV (1.5% of their mean size) and at most 0.08, and 12 shifts at 6 neutral ones by a mean 0.04 eV (6%) and at most 0.15, at a deep defect in silicon. A cutoff of 600 eV with harder PAW files for the light elements moved 20 shifts by a mean 0.01 eV (0.7%). Like atoms' core levels in the perfect cells differ by up to 0.04 eV, and mostly by under 0.01, so a shift of under 0.1 eV means little. Searching 47 defects again, with three times the random moves, found a state that was over 0.1 eV lower at 5 of their 154 stable charges (3%), all in oxides.", "lines": [{"line": "Ga 2p", "atom": "Ga1", "which": "part of the defect itself, on no site of Ga's own or sharing one", "neighbours_in_r²SCAN": "6 O at 2.01 to 2.12 Å", "Bader_charge_in_r²SCAN_e": 1.95, "against": "the line of Ga in the perfect crystal", "shift_eV": {"r²SCAN": 0.02, "HSE06": 0.03, "PBEsol": -0.03}, "agreement_between_methods": "The three methods agree that it's within 0.1 eV of zero. They span 0.06 eV.", "parts_in_r²SCAN_eV": {"initial_state": 0.04, "screening": -0.02}, "alignment_and_images_included_in_r²SCAN_eV": -0.06, "reference_sites_in_r²SCAN": [{"neighbours": "5 O at 1.88 to 2.15 Å", "Bader_charge_e": 1.93}]}, {"line": "O 1s", "atom": "O7", "which": "the O whose bonds the defect changes most, or one of several such, which is on or near a site of its own, 2.1 Å from the nearest part of the defect", "neighbours_in_r²SCAN": "2 Ga at 1.94 to 2.12 Å and 2 In at 2.22 Å", "Bader_charge_in_r²SCAN_e": -1.3, "against": "the line of O on the same kind of site in the perfect crystal", "shift_eV": {"r²SCAN": -0.04, "HSE06": -0.05, "PBEsol": -0.03}, "shift_from_the_mean_line_of_all_its_sites_eV": {"r²SCAN": -0.14, "HSE06": -0.14, "PBEsol": -0.15}, "agreement_between_methods": "The three methods agree that it's within 0.1 eV of zero. They span 0.02 eV.", "parts_in_r²SCAN_eV": {"initial_state": -0.03, "screening": -0.01}, "alignment_and_images_included_in_r²SCAN_eV": -0.06, "reference_sites_in_r²SCAN": [{"share": 0.25, "neighbours": "2 Ga at 1.88 to 2.15 Å and 2 Zn at 1.97 to 1.98 Å", "Bader_charge_e": -1.3, "shift_from_the_mean_eV": 0.07}, {"share": 0.25, "neighbours": "2 Ga at 1.89 to 1.90 Å and 2 Zn at 1.99 to 2.34 Å", "Bader_charge_e": -1.3, "shift_from_the_mean_eV": 0.27}, {"share": 0.25, "neighbours": "1 Zn at 1.98 Å and 3 In at 2.15 to 2.17 Å", "Bader_charge_e": -1.28, "shift_from_the_mean_eV": -0.24}, {"is_this_atom's": true, "share": 0.25, "neighbours": "1 Ga at 1.94 Å and 3 In at 2.21 to 2.23 Å", "Bader_charge_e": -1.3, "shift_from_the_mean_eV": -0.1}]}], "structure_in_r²SCAN": {"shape": "One Ga lies on a 6-fold site of In, with 6 O at 2.01 to 2.12 Å. The site of In that holds Ga is of kind 1 of 2, which has 6 O at 2.17 to 2.23 Å in the perfect crystal.", "largest_force_eV_per_Å": 0.03, "triplet_above_the_closed_shell_at_this_structure_and_k_point_eV": 2.6, "nearest_and_most_shifted_atoms": {"columns": "atom, x, y and z (Å from the defect's middle), Bader charge (e), and initial-state shift (eV; Ga 2p, In 3d, O 1s and Zn 2p) from its own site in the perfect crystal, or for one of the defect's own atoms from its reference", "rows": ["Ga1 0.000 0.000 0.000 +1.95 +0.04", "O2 -1.542 0.847 0.973 -1.28 +0.02", "O3 0.039 1.763 -0.970 -1.28 +0.02", "O4 1.547 -0.847 -0.969 -1.28 +0.02", "O5 -0.033 -1.763 0.974 -1.28 +0.02", "O6 -1.554 -0.897 -1.120 -1.30 -0.03", "O7 1.561 0.899 1.124 -1.30 -0.03", "In8 -1.617 2.806 0.005 +1.93 +0.07", "In9 1.623 -2.805 0.000 +1.93 +0.07", "In10 -1.647 -2.824 -0.015 +1.94 +0.04", "In11 1.653 2.823 0.020 +1.94 +0.04", "In12 -3.272 -0.017 -0.016 +1.94 +0.06", "In13 3.276 0.017 0.019 +1.94 +0.06", "O14 -0.047 -0.024 -3.433 -1.29 +0.00", "O15 0.054 0.024 3.438 -1.29 +0.01", "Zn16 -1.622 0.931 2.952 +1.33 +0.03", "Zn17 0.000 -1.881 2.955 +1.33 +0.04", "O18 3.299 -1.883 1.127 -1.30 +0.04"]}, "primitive_cell_Å": ["6.6346 0.0248 0.0275", "-1.6479 2.8543 0.0000", "1.6985 0.9806 8.6074"], "supercell_matrix": [[-2, -3, 1], [0, 3, -1], [-1, -3, -1]], "nearest_image_Å": 13.2}, "run_times": ["r²SCAN relaxation in VASP, with core levels and a triplet's single point (168 atoms): 976 s on 16 vCPUs (AMD EPYC).", "r²SCAN relaxation of the perfect cell in VASP, with core levels (168 atoms): 1,183 s on 16 vCPUs (AMD EPYC).", "r²SCAN single point in VASP, and its Bader charges in critic2, 2 runs (168 atoms): 760 to 944 s each on 16 vCPUs (AMD EPYC).", "r²SCAN single points without a core hole and with each, in VASP, from a semilocal warm-up, 3 runs (168 atoms): 829 to 4,189 s each on 16 vCPUs (AMD EPYC, Intel Xeon).", "HSE06 single point without a core hole, in VASP, from a semilocal warm-up, 2 runs (168 atoms): 3,777 to 4,615 s each on 16 vCPUs (AMD EPYC).", "HSE06 single point with a core hole, in VASP, from a semilocal warm-up, 7 runs (168 atoms): 2,747 to 4,700 s each on 16 vCPUs (AMD EPYC, Intel Xeon).", "PBEsol single points without a core hole and with each, in VASP, from a semilocal warm-up, 3 runs (168 atoms): 487 to 3,202 s each on 16 vCPUs (AMD EPYC, Intel Xeon).", "PBEsol single point without a core hole, in VASP, from a semilocal warm-up (168 atoms): 293 s on 16 vCPUs (AMD EPYC)."]}